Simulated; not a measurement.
{"formula": "Mg2Fe3O8", "space_group": "C2/m", "property": "plasma frequency and Fermi velocity", "method": {"name": "r²SCAN+U (U = 2.5 eV on Fe)", "program": "The DFT code and BoltzTraP2 26.3.1", "known_error": "In our tests on 28 metals, its plasma frequencies missed the measured ones by 13% in the median and were mostly too high, most of all in the magnets Fe and FeSn, at 1.7 and 2.6 times the measured."}, "notes": ["BoltzTraP2 interpolated the bands from 1098 irreducible k-points. The sums over the Fermi surface are at 300 K, without spin–orbit coupling. The plasma frequency is Drude's, unscreened. All electrons are taken to have one mean free path λ, which isn't calculated. Correlations that make electrons heavier are left out.", "These figures depend on the U, and this method can leave a real Mott insulator metallic.", "These are the figures of the magnetic order that is given, and can change much with that order.", "The remaining notes are on the crystal's structure and ground state.", "r²SCAN+U can choose the wrong magnetic order, or give one to a crystal that really has none."], "caution": "The crystal's structure or ground state is in some doubt; see the notes after the results.", "structure": {"cell": {"a": 10.253, "b": 5.78, "c": 4.937, "beta": 111.61}, "sites": [["Mg", "4i", 0.2767, 0, 0.8491], ["Fe", "2a", 0, 0, 0], ["Fe", "4h", 0, 0.262, 0.5], ["O", "4i", 0.11, 0, 0.4295], ["O", "4i", 0.3927, 0, 0.5755], ["O", "8j", 0.1146, 0.2342, 0.8853]], "relaxed_in": "r²SCAN+U (U = 2.5 eV on Fe)", "starting_structure": "a calculated one from the Alexandria database"}, "values": {"plasma_frequency_eV": 1.6, "rms_fermi_velocity_1e5_m_per_s": 2.42, "resistivity_times_mean_free_path_1e-16_ohm_m2": 49.4, "lowest_plasma_frequency_eV": 0.52, "highest_plasma_frequency_eV": 2.16, "resistivity_times_mean_free_path_along_best_axis_1e-16_ohm_m2": 29.7, "resistivity_times_mean_free_path_along_worst_axis_1e-16_ohm_m2": 325, "spin_polarisation_of_current_percent": 100}, "ground_state": {"method": "r²SCAN+U", "program": "dft", "energy_above_hull_meV_per_atom": 155, "magnetic_order": "ferrimagnetic"}, "notes_on_the_results": {"notes": ["The plasma frequency is 2.16 eV along b, 1.67 at 2° from a and 0.52 at 2° from the normal to the ab plane, with a root mean square of 1.60.", "The resistivity times λ is 29.7 × 10⁻¹⁶ Ω m² along b, 41.8 at 2° from a and 325 at 2° from the normal to the ab plane, with a harmonic mean of 49.4.", "The mean plasma frequency is 1.60 eV for the majority spin and 0.00 eV for the minority spin, which add in squares. In these sums the two spins have 0.18 and 0.00 states per eV and atom. With one relaxation time, the current's spin polarisation is 100%, in favour of the majority spin.", "The remaining notes are on the crystal's structure and ground state.", "Learned potentials relaxed some other structures of this formula and put them higher, and DFT didn't calculate them, so one may still be lower.", "The crystal comes out as a metal with its U, which suits insulators: a U favours moments, and an order of charges or orbitals that would open a gap can be missed."]}, "run_times": {"this_property": ["r²SCAN+U single point with band energies, 6 runs (13 atoms, 750 k-points, spin-polarised): from 15 s (bands at 150 k-points) to 72 s (bands at 320 k-points) on 16 vCPUs, summing to 4.5 min.", "BoltzTraP2, band interpolation and Boltzmann transport, 3 runs (13 atoms): from 2 s (4 bands, 150 irreducible k-points) to 6 s (5 bands, 1,098 irreducible k-points) on 4 vCPUs (Intel Xeon), summing to 11 s.", "Together these used 72 vCPU-minutes."]}}